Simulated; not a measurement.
{"formula": "RbF", "space_group": "Fm-3m", "property": "sound speeds, the Debye temperature, and rough estimates of the thermal conductivity", "method": {"name": "Christoffel's equation for sound, starting from the crystal as relaxed in r²SCAN+D3", "program": "dft", "run_in": "r²SCAN+D3", "by_quantity": ["Debye temperature, longitudinal speed of sound, transverse speed of sound: r²SCAN+D3, from the elastic constants"], "in_general": "The elastic constants, from strained cells in the ground state's own method, give the speeds and the Debye temperature. Cahill's model gives the conductivity of a glass, and Slack's formula a rough one for the crystal, with no scattering calculated and the anharmonicity guessed from Poisson's ratio. In our test on 51 measured crystals, with r²SCAN's elastic constants, Slack's was typically off by a factor of 2.6, either way. The ground state's own program gives the stresses. Our own scripts fit the elastic constants to them, and apply the published formulas."}, "values": {"longitudinal_sound_speed_of_a_polycrystal_in_km/s": 3.61, "shear_sound_speed_of_a_polycrystal_in_km/s": 1.92, "Debye_mean_of_the_sound_speeds_in_km/s": 2.07, "highest_sound_speed_in_any_direction_in_km/s": 4.22, "lowest_sound_speed_in_any_direction_in_km/s": 1.5, "acoustic_impedance_of_a_polycrystal_in_MRayl": 14.2, "Debye_temperature_from_the_elastic_constants_in_K": 220, "least_lattice_thermal_conductivity_at_300_K_by_Cahill's_model_in_W/(m_K)": 0.51, "lattice_thermal_conductivity_at_300_K_by_Slack's_formula_in_W/(m_K)": 3.2}, "structure": {"cell": {"a": 5.603}, "sites": [["Rb", "4a", 0, 0, 0], ["F", "4b", 0.5, 0.5, 0.5]], "relaxed_in": "r²SCAN+D3", "starting_structure": "a measured one from the Crystallography Open Database"}, "notes_on_the_results": {"notes": ["Sound, from the elastic constants by the DFT code's r²SCAN+D3: in a polycrystal 3.61 km/s lengthwise and 1.92 in shear, from a bulk modulus of 32.0 GPa, a shear modulus of 14.5 GPa and a density of 3.94 g/cm³. Its acoustic impedance is 14.2 MRayl.", "The three waves' speeds in km/s are 4.22, 1.50 and 1.50 along a. Over all directions they range from 1.50 to 4.22.", "Debye temperature: 220 K, from a mean speed of 2.07 km/s, which is over the single crystal's directions and weights the slowest waves most.", "Cahill's model gives 0.51 W/(m K) at 300 K for the conductivity that its lattice would have as a glass, which is roughly the least that it could have.", "Slack's formula gives 3.2 W/(m K) at 300 K, for 2 atoms in the primitive cell and a Grüneisen parameter of 1.79, which is only guessed from Poisson's ratio, 0.30. No scattering of phonons was calculated."]}, "run_times": {"this_calculation": ["r²SCAN+D3 relaxation in a fixed cell for the elastic constants, 2 runs (2 atoms, 432 k-points, 1 step): 2 s each on 4 vCPUs (Intel Xeon)."]}}